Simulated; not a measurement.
{"formula": "C10H13Cl2N3O4", "space_group": "P-1", "property": "orbital make-up of the electronic states", "method": {"name": "r²SCAN+rVV10, with Löwdin's projections of the states", "program": "our DFT code", "known_error": "In our tests on 61 crystals, our DFT code and VASP agreed within 0.05 eV on a centre and 1 point on a share nine times in ten, but another choice of orbitals often changes a share by 10 to 60% of itself, and typically moves a centre by 0.1 eV, or by 0.3 for an early metal's d and 0.7 for a metal's p."}, "notes": ["Our DFT code projects the states on free atoms' orbitals, made orthogonal by Löwdin's method, and our own script averages over energy, so counts and shares are approximate.", "A shell's centre is the mean energy of the middle 80% of its filled states, over all its element's atoms, and its marks are the means around their 10% and 90% points. Its count includes its share of the bonds, so a formally empty shell has one too.", "Energies are from the valence-band top, and states are counted down to −12 eV. A shell may have gaps between its marks, so its centre is a mean and needn't be a level. Weight in a distant band can pull a mark far out, and the centre too.", "The shares of the highest filled and the lowest empty state are means over any states that are degenerate with them. Those within 0.3 eV can differ, since a flatter band nearby can outweigh that state.", "The rest of the states lies in shells that aren't named, such as most elements' outer s, or in no orbital, as between the atoms.", "The remaining notes are on the crystal's structure and ground state.", "In a crystal of molecules, the gap in r²SCAN+rVV10 was typically 35 to 45% narrower than by G₀W₀ in our tests."], "caution": "Some of these results are doubtful; see the notes after them.", "structure": {"cell": {"a": 8.028, "b": 8.365, "c": 9.868, "alpha": 85.34, "beta": 74.97, "gamma": 74.5}, "sites": [["C", "2i", 0.0017, 0.2412, 0.4887], ["C", "2i", 0.0501, 0.8339, 0.6085], ["C", "2i", 0.091, 0.0687, 0.2742], ["C", "2i", 0.1246, 0.676, 0.3988], ["C", "2i", 0.1915, 0.3312, 0.9869], ["C", "2i", 0.2301, 0.8231, 0.5925], ["C", "2i", 0.3069, 0.6639, 0.3784], ["C", "2i", 0.2963, 0.1606, 0.9233], ["C", "2i", 0.3556, 0.7378, 0.4802], ["C", "2i", 0.4442, 0.3554, 0.8218], ["H", "2i", 0.0542, 0.3611, 0.9783], ["H", "2i", 0.1419, 0.2303, 0.4764], ["H", "2i", 0.1095, 0.8696, 0.9], ["H", "2i", 0.1502, 0.8583, 0.0466], ["H", "2i", 0.1944, 0.3372, 0.096], ["H", "2i", 0.2261, 0.1189, 0.8569], ["H", "2i", 0.2729, 0.8818, 0.6665], ["H", "2i", 0.259, 0.5676, 0.9159], ["H", "2i", 0.3214, 0.0667, 1.0037], ["H", "2i", 0.4, 0.1911, 0.2177], ["H", "2i", 0.4252, 0.8958, 0.2071], ["H", "2i", 0.4332, 0.4572, 0.2433], ["H", "2i", 0.4124, 0.7805, 0.8726], ["O", "2i", 0.0406, 0.0053, 0.1852], ["O", "2i", 0.1874, 0.8006, 0.9566], ["O", "2i", 0.2511, 0.0558, 0.2742], ["O", "2i", 0.463, 0.2735, 0.1725], ["N", "2i", 0.2888, 0.4433, 0.8989], ["N", "2i", 0.4331, 0.5772, 0.2649], ["N", "2i", 0.4617, 0.1939, 0.8388], ["Cl", "2i", 0.0551, 0.5875, 0.278], ["Cl", "2i", 0.4212, 0.2783, 0.5338]], "relaxed_in": "r²SCAN+rVV10", "starting_structure": "a measured one from the Crystallography Open Database"}, "values": {"filled_shells": {"C 2p": {"electrons_per_atom": 2.5, "centre_eV": -5.22, "lower_mark_eV": -9.6, "upper_mark_eV": -1.2}, "H 1s": {"electrons_per_atom": 0.5, "centre_eV": -6.41, "lower_mark_eV": -10.2, "upper_mark_eV": -2.9}, "O 2p": {"electrons_per_atom": 4.9, "centre_eV": -3.36, "lower_mark_eV": -7.6, "upper_mark_eV": -0.8}, "N 2p": {"electrons_per_atom": 3.8, "centre_eV": -5.39, "lower_mark_eV": -10.6, "upper_mark_eV": -0.2}, "Cl 3p": {"electrons_per_atom": 5.1, "centre_eV": -3.13, "lower_mark_eV": -6.4, "upper_mark_eV": -1.2}}, "shares_within_0.3_eV_of_the_valence_band_top_percent": {"N 2p": 49, "C 2p": 28, "H 1s": 8, "Cl 3p": 7, "O 2p": 6, "the rest": 2}, "shares_within_0.3_eV_of_the_conduction_band_bottom_percent": {"C 2p": 76, "O 2p": 13, "N 2p": 3, "H 1s": 2, "Cl 3p": 1, "the rest": 5}, "shares_of_the_highest_filled_state_percent": {"C 2p": 51, "N 2p": 27, "Cl 3p": 12, "O 2p": 6, "H 1s": 2, "the rest": 2}, "shares_of_the_lowest_empty_state_percent": {"C 2p": 75, "O 2p": 13, "H 1s": 3, "N 2p": 3, "Cl 3p": 1, "the rest": 5}}, "ground_state": {"method": "r²SCAN+rVV10", "program": "our DFT code", "energy_above_hull_meV_per_atom": 228, "magnetic_order": "none"}, "notes_on_the_results": {"notes": ["What a shell has below the lowest energy that is counted, as in the 2s bands of N, O and F, is left out, so its count can be short. That limit may run through a band here, so the marks and centres of H 1s and N 2p may depend on it.", "The remaining notes are on the crystal's structure and ground state.", "Its volume ends 8% smaller than in the measured structure from which it began. The calculation leaves out thermal and zero-point expansion."]}, "run_times": {"this_property": ["Our DFT code, r²SCAN+rVV10 single point with density of states (64 atoms, 36 k-points, 336-point k-mesh for the density of states): 2.7 min on 16 vCPUs (Intel Xeon)."]}}